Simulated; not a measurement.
{"what": "The least recoil energy that knocks S off a surface, as in sputtering and in the ion step of plasma atomic layer etching", "surface": "a monolayer of WS₂", "kick": "It's given to the S atom, along the outward normal.", "series": "Other records change the material, its ending, the modifier, its coverage, the kicked atoms or the angle.", "method": "Born–Oppenheimer molecular dynamics in plane-wave PAW DFT, with r²SCAN in VASP, a cutoff of 400 eV and no dipole correction. It has Γ alone, Gaussian smearing of 0.08 eV, whose free energy it follows, and the PAW files S and W.", "search": "The kicked atoms are given one common velocity, and the rest start still, at 0 K. Velocity Verlet moves them on VASP's forces, with no thermostat and a time step that keeps each move under about 0.1 Å. As bonds stretch, the electrons are solved again from spin-polarised starts, and a lower state is taken. A trial near the threshold then goes back to about where that state became the lower. The energy that it still gains is added to the outward motion of the kicked atoms and their ligands. A trial ends once the leading atom has turned back, or has come clear, with whatever it carries, by 2.5 Å more than the covalent radii's sum and at least 4 Å, or by 0.8 Å less once it's over the whole slab and pulled by under 0.2 eV/Å. One that does neither in 1.6 ps or 700 steps, or that nears the slab's next image, counts as not leaving. One that is clear counts as leaving if it has energy to spare. That is its kinetic energy along the normal, less the binding that remains and the numerical drift of the total energy, of which a hot molecule, or one with atoms that weren't kicked, is charged only its rise's share. The binding comes from the slab and the fragment calculated apart, each neutral and as it stands. Kicks are tried until one that takes it off and one that doesn't lie within 6%. That assumes that a stronger kick never does less, which can fail where the atom runs into others or can take them with it. Where that seemed likely, a weaker kick was tried too.", "limits": "This is one site and one direction, and counts only the first flight. What leaves is taken to be neutral, and the electrons stay in their lowest state that was found. Their total spin is free to change, which a real flight may be too quick for, and would then cost more. There are no vibrations, which would spread the threshold, and no spin–orbit coupling, which would lower it for a heavy open-shell atom. It isn't the ion energy at which sputtering begins, since an ion passes on only part of its energy, and that has to be turned outwards.", "check_against_measurements": "Three thresholds in r²SCAN were checked against electron-beam damage. A threshold's largest part is the energy to free an atom, which was checked by 24 elements' cohesive energies, without zero-point or spin–orbit terms. In r²SCAN those are a mean of 0.36 eV (6%) off, and the differences between elements 0.51 eV (25%), of which 94% have the right sign. Those differences miss the mark of 20% that was set beforehand. The three thresholds meet theirs, which counts as a pass for a compound's bare sheet, though only one of them is such a sheet.", "slab": "W₁₆S₃₂, over 139 Å². The sheet has the bulk crystal's lattice, and hangs free. Its lattice is r²SCAN+rVV10's, from our DFT code. Its free atoms were relaxed in r²SCAN in VASP, to a largest force of 0.02 eV/Å.", "threshold_in_r²SCAN": {"eV": 6.45, "between_eV": [6.273, 6.618], "found": "as the middle of those two kicks, to within 2.7%", "the_S_leaves_just_above_it_as": "S", "ratio_to_the_frozen_removal_energy": 1.03}, "the_kicked_atoms": {"about": "In r²SCAN, before the kick. Bonds are judged by distance, up to 1.25 times the covalent radii's sum, but none is counted between a compound's cations, and only one for an H on a non-metal. Bader's charges scatter by about 0.1 e between like atoms.", "kicked_mass_Da": 32.1, "depth_of_the_S_under_the_highest_atom_Å": 0.0, "bonds_to_the_rest_Å": {"S–W": [2.4, 2.4, 2.4]}, "Bader_charges_e": {"the_kicked_S": -0.63, "mean_of_the_atoms_that_hold_it": {"W": 1.25}}, "the_slab's_gap_on_these_k_points_eV": 2.55}, "frozen_removal_energy": {"about": "The energy to take the kicked atoms far away with every atom frozen, theirs and the slab's, as single points on the r²SCAN structure. The slab and the free atoms are each neutral, and each the lowest that a few starting spins led to. The other methods start from r²SCAN's electronic states, and only rVV10 has long-range dispersion. Nothing relaxes, so it's more than a desorption energy.", "eV": {"r²SCAN": 6.27, "r²SCAN+rVV10": 6.49, "PBEsol": 6.84, "RPBE": 5.58, "HSE06": 6.37}, "the_methods": "agree that it costs energy", "spread_eV": 1.27, "spread_%_of_r²SCAN's": 20.2, "moments_in_r²SCAN_μB": {"free S": 2, "the slab that is left": 0.0}}, "trials_in_r²SCAN": [{"kick_eV": 6.273, "outcome": "the S turned back", "after_fs": 238, "steps_calculated": 69, "highest_rise_Å": 2.5, "gained_by_changes_of_spin_state_eV": 0.04, "drift_of_the_total_energy_%_of_the_kick": 0.0}, {"kick_eV": 6.618, "outcome": "S leaves", "after_fs": 108, "steps_calculated": 38, "highest_rise_Å": 2.78, "kinetic_energy_along_the_normal_eV": 0.31, "binding_that_remains_eV": 0.15, "spare_eV": 0.16, "gained_by_changes_of_spin_state_eV": 0.1, "drift_of_the_total_energy_%_of_the_kick": 0.1}, {"kick_eV": 9.082, "outcome": "S leaves", "after_fs": 54, "steps_calculated": 34, "highest_rise_Å": 2.76, "kinetic_energy_along_the_normal_eV": 2.86, "binding_that_remains_eV": 0.15, "spare_eV": 2.71, "gained_by_changes_of_spin_state_eV": 0.04, "drift_of_the_total_energy_%_of_the_kick": 0.1}], "least_energy_of_a_particle_that_could_give_the_kick": {"about": "By the kinematics of one elastic head-on collision, from the r²SCAN threshold. They hold only for one direct hit from behind the atom, as by an electron that has crossed a thin foil, and aren't thresholds for a plasma's ions.", "an_ion_eV": {"He": 16.3, "Ne": 6.8, "Ar": 6.52, "Kr": 8.05, "Xe": 10.2}, "an_electron_keV": 86.8}, "tests_of_the_method": {"The frozen removal energy in r²SCAN on a shifted 2×2 mesh": {"eV": 6.19, "difference_eV": -0.08, "difference_%": -1.3}, "The frozen removal energy in r²SCAN with harder or semicore PAW files at 600 eV": {"eV": 6.29, "difference_eV": 0.02, "difference_%": 0.3}}, "structure": {"about": "In Å, with atoms counted from 0.", "cell": [[12.682, 0.0, 0.0], [-6.341, 10.983, 0.0], [0.0, 0.0, 17.1]], "symbols": ["S", "S", "S", "S", "S", "S", "S", "S", "S", "S", "S", "S", "S", "S", "S", "S", "W", "W", "W", "W", "W", "W", "W", "W", "W", "W", "W", "W", "W", "W", "W", "W", "S", "S", "S", "S", "S", "S", "S", "S", "S", "S", "S", "S", "S", "S", "S", "S"], "positions": [[1.586, 0.916, 2.009], [0.001, 3.664, 2.012], [-1.583, 6.409, 2.014], [-3.168, 9.154, 2.012], [4.759, 0.917, 2.012], [3.172, 3.664, 2.012], [1.587, 6.409, 2.014], [0.003, 9.155, 2.014], [7.929, 0.917, 2.014], [6.344, 3.663, 2.014], [4.758, 6.409, 2.014], [3.172, 9.154, 2.014], [11.097, 0.916, 2.012], [9.513, 3.663, 2.014], [7.929, 6.408, 2.014], [6.342, 9.153, 2.012], [0.002, 1.832, 3.568], [-1.584, 4.579, 3.571], [-3.169, 7.325, 3.571], [-4.754, 10.07, 3.568], [3.171, 1.832, 3.567], [1.587, 4.578, 3.57], [0.002, 7.324, 3.571], [-1.583, 10.07, 3.57], [6.343, 1.833, 3.57], [4.758, 4.578, 3.571], [3.172, 7.324, 3.571], [1.587, 10.07, 3.571], [9.514, 1.833, 3.571], [7.928, 4.578, 3.572], [6.343, 7.324, 3.571], [4.758, 10.07, 3.57], [1.586, 0.917, 5.124], [0.002, 3.661, 5.126], [-1.583, 6.409, 5.128], [-3.169, 9.156, 5.126], [4.756, 0.918, 5.126], [3.171, 3.661, 5.126], [1.587, 6.408, 5.128], [0.002, 9.155, 5.128], [7.928, 0.918, 5.128], [6.342, 3.663, 5.128], [4.758, 6.408, 5.128], [3.173, 9.155, 5.128], [11.1, 0.917, 5.126], [9.514, 3.663, 5.128], [7.929, 6.409, 5.128], [6.344, 9.155, 5.126]], "held_atoms": [], "kicked_atoms": [32], "direction_of_the_kick": [0, 0, 1], "moves_of_over_0.2_Å_by_the_end_of_the_trial_at_6.618_eV": {"S 32": [0.0, 0.0, 2.78]}}, "run_times": ["r²SCAN relaxation in VASP (48 atoms): 266 s on 16 vCPUs (Intel Xeon).", "single point in VASP (r²SCAN), 8 runs (47 to 48 atoms): 64 to 426 s each on 16 vCPUs (AMD EPYC, Intel Xeon).", "single points of a free atom or molecule in VASP, in several spin states (r²SCAN), 2 runs (1 atoms): 97 to 117 s each on 16 vCPUs (AMD EPYC, Intel Xeon).", "a leg of a r²SCAN trajectory in VASP, 4 runs (48 atoms): 1,544 to 3,254 s each on 16 vCPUs (AMD EPYC, Intel Xeon).", "single points in VASP (r²SCAN, r²SCAN+rVV10, PBEsol, RPBE), 2 runs (47 to 48 atoms): 83 to 130 s each on 16 vCPUs (AMD EPYC, Intel Xeon).", "single points of a free atom or molecule in VASP, in several spin states (r²SCAN, r²SCAN+rVV10, PBEsol, RPBE) (1 atoms): 101 s on 16 vCPUs (AMD EPYC).", "r²SCAN single point in VASP, with Bader's charges by critic2 (48 atoms): 97 s on 16 vCPUs (AMD EPYC).", "single points in VASP (r²SCAN, HSE06), 2 runs (47 to 48 atoms): 224 to 231 s each on 16 vCPUs (AMD EPYC, Intel Xeon).", "single points of a free atom or molecule in VASP, in several spin states (r²SCAN, HSE06) (1 atoms): 87 s on 16 vCPUs (AMD EPYC)."]}